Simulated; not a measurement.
{"formula": "Sc4SnCSb", "space_group": "Cmcm", "property": "Bader charges", "method": {"name": "r²SCAN, with Bader's analysis of the density", "program": "our DFT code", "known_error": "In our tests on over 100 crystals, our DFT code's and VASP's mean charges of an element differed by 0.01 e in the median, and by about 0.3 e at most, in perchlorates, where our DFT code's match a calculation with all the electrons."}, "notes": ["A Bader charge is not an oxidation state: in a salt it's usually smaller, and in an alloy it also counts how the atoms share the space.", "Our own script averages the atoms' charges, and gives any maximum of the density on a bond between two like atoms of a non-metal or metalloid to those atoms.", "Electrons between the atoms, as in an electride, count as an atom's unless the density has a maximum there.", "The values leave out spin–orbit coupling."], "values": {"mean_charges_e": {"Sc": 1.54, "Sn": -2.01, "C": -2.29, "Sb": -1.87}, "mean_basin_volumes_Å3": {"Sc": 11.9, "Sn": 41.8, "C": 16.6, "Sb": 41.2}}, "structure": {"cell": {"a": 6.301, "b": 14.836, "c": 6.302}, "sites": [["Sc", "4c", 0, 0.0957, 0.25], ["Sc", "4c", 0, 0.4032, 0.25], ["Sc", "8d", 0.25, 0.25, 0], ["Sn", "4c", 0, 0.8944, 0.25], ["C", "4c", 0, 0.2499, 0.25], ["Sb", "4c", 0, 0.6056, 0.25]], "relaxed_in": "r²SCAN", "starting_structure": "a calculated one from the Alexandria database"}, "ground_state": {"method": "r²SCAN", "program": "our DFT code", "energy_above_hull_meV_per_atom": 32, "magnetic_order": "none"}, "run_times": {"this_property": ["Our DFT code, r²SCAN single point with Bader charges (14 atoms, 288 k-points): 12 s on 16 vCPUs (AMD EPYC)."]}}